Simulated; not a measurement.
{"formula": "Co2NiInC", "space_group": "P4/mmm", "property": "plasma frequency and Fermi velocity", "method": {"name": "r²SCAN", "program": "The DFT code and BoltzTraP2 26.3.1", "known_error": "In our tests on 28 metals, its plasma frequencies missed the measured ones by 13% in the median and were mostly too high, most of all in the magnets Fe and FeSn, at 1.7 and 2.6 times the measured."}, "notes": ["BoltzTraP2 interpolated the bands from 559 irreducible k-points. The sums over the Fermi surface are at 300 K, without spin–orbit coupling. The plasma frequency is Drude's, unscreened. All electrons are taken to have one mean free path λ, which isn't calculated. Correlations that make electrons heavier are left out.", "These are the figures of the magnetic order that is given, and can change much with that order.", "The remaining notes are on the crystal's structure and ground state.", "r²SCAN puts the magnetic metals Cr, Fe and Co too low in energy beside many of their compounds, so one that has been made can seem unstable, most of all where that element is among its competing phases.", "r²SCAN can give a metal moments that are too large, or that the real one lacks, and can choose the wrong order."], "structure": {"cell": {"a": 3.825, "c": 3.849}, "sites": [["Co", "2e", 0, 0.5, 0.5], ["Ni", "1a", 0, 0, 0], ["In", "1c", 0.5, 0.5, 0], ["C", "1b", 0, 0, 0.5]], "relaxed_in": "r²SCAN", "starting_structure": "a calculated one from the Alexandria database"}, "values": {"plasma_frequency_eV": 2.79, "rms_fermi_velocity_1e5_m_per_s": 2.44, "resistivity_times_mean_free_path_1e-16_ohm_m2": 16.9, "lowest_plasma_frequency_eV": 2.34, "highest_plasma_frequency_eV": 2.99, "resistivity_times_mean_free_path_along_best_axis_1e-16_ohm_m2": 14.2, "resistivity_times_mean_free_path_along_worst_axis_1e-16_ohm_m2": 26.9}, "ground_state": {"method": "r²SCAN", "program": "dft", "energy_above_hull_meV_per_atom": 147, "magnetic_order": "antiferromagnetic"}, "notes_on_the_results": {"notes": ["The plasma frequency is 2.99 eV in the ab plane and 2.34 along c, with a root mean square of 2.79. On their own k-mesh, these sums have 0.56 states per eV and atom at the Fermi level.", "The resistivity times λ is 14.2 × 10⁻¹⁶ Ω m² in the ab plane and 26.9 along c, with a harmonic mean of 16.9."]}, "run_times": {"this_property": ["r²SCAN single point with band energies, 3 runs (5 atoms, 1,458 k-points, spin-polarised): from 10 s (bands at 225 k-points) to 14 s (bands at 320 k-points) on 16 vCPUs (AMD EPYC), summing to 34 s.", "BoltzTraP2, band interpolation and Boltzmann transport, 2 runs (5 atoms, 6 bands): 5 s (225 irreducible k-points) and 6 s (559 irreducible k-points) on 4 vCPUs (AMD EPYC).", "Together these used 9.8 vCPU-minutes."]}}